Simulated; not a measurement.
{"formula": "Ga2HfBr6", "space_group": "P-31m", "property": "band gap", "method": {"name": "HSE06, without phonons or spin–orbit coupling, but for the values that name the coupling", "program": "dft", "known_error": "In our tests on 31 oxides and halides of Zn, Cd, Ga, In, Ge, Sn or Sb, HSE06's gap was nearly always narrower than the measured one, by 0.55 eV on average."}, "notes": ["HSE06's band edges were sought on its k-mesh, at points where the ground state's bands lie at or near their edges, and where its own levels pointed to a narrower gap. So a place that symmetry doesn't fix is usually taken from those bands, and is only rough.", "The change that spin–orbit coupling makes to the gap is from HSE06 made self-consistent with it.", "Coordinates of k are in the reciprocal axes of the conventional cell."], "structure": {"cell": {"a": 7.384, "c": 6.207}, "sites": [["Ga", "2c", "1/3", "2/3", 0], ["Hf", "1a", 0, 0, 0], ["Br", "6k", 0.289, 0, 0.2443]], "relaxed_in": "r²SCAN+rVV10", "starting_structure": "a calculated one, made by putting other elements into a structure from the Materials Project or the Crystallography Open Database and relaxing it with the learned potential PET-OMat"}, "values": {"band_gap_eV": 2.94, "gap_type": "indirect", "valence_top_at": "A", "conduction_bottom_at": "near k = (0.67, −0.33, 0.02)", "least_direct_gap_eV": 2.99, "least_direct_gap_at": "A", "band_gap_with_spin_orbit_eV": 2.91, "gap_type_with_spin_orbit": "direct, or nearly so", "least_direct_gap_with_spin_orbit_eV": 2.91}, "ground_state": {"method": "r²SCAN+rVV10", "program": "dft", "energy_above_hull_meV_per_atom": 54, "band_gap_eV": 2.37, "band_gap_with_spin_orbit_eV": 2.32, "magnetic_order": "none"}, "notes_on_the_results": {"notes": ["The remaining notes are on the crystal's structure and ground state.", "Another structure of this formula, one from Alexandria in space group P2_1/c, lies 31 meV per atom below the crystal."]}, "run_times": {"this_property": ["HSE06 single point with band energies, 2 runs (9 atoms): 13 s (12 k-points, bands at 2 k-points) and 17 s (36 k-points, bands at 5 k-points) on 16 vCPUs.", "HSE06+SOC single point with band energies (9 atoms, 12 k-points, bands at 2 k-points): 52 s on 16 vCPUs (AMD EPYC).", "Together these used 22 vCPU-minutes."]}}